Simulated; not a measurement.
{"formula": "C13H20BNO2", "space_group": "P-1", "property": "spin–orbit splittings at the band edges", "method": {"name": "r²SCAN with spin–orbit coupling", "program": "dft", "known_error": "In our tests on 11 semiconductors with no atom heavier than tellurium, r²SCAN's split-off energies were typically 5% under the measured ones (in Carrier and Wei, arXiv:cond-mat/0403409), while its gaps are usually too narrow, and its spin splittings have had only one test against measurement (Sakano et al., arXiv:1205.3005)."}, "notes": ["The bands, and so the gap, were made self-consistent with spin–orbit coupling, with no atom moved.", "The crystal has an inversion, which with time reversal keeps every level twofold, so no band's spins are split.", "Coordinates of k are in the reciprocal axes of the conventional cell.", "The remaining notes are on the crystal's structure and ground state.", "In a crystal of molecules, the gap in r²SCAN+rVV10 was typically 35 to 45% narrower than by G₀W₀ in our tests."], "structure": {"cell": {"a": 8.874, "b": 9.204, "c": 9.288, "alpha": 63.64, "beta": 79.23, "gamma": 60.71}, "sites": [["C", "2i", 0.0258, 0.2592, 0.1639], ["C", "2i", 0.0333, 0.9888, 0.177], ["C", "2i", 0.0904, 0.1206, 0.1108], ["C", "2i", 0.0906, 1.0031, 0.7062], ["C", "2i", 0.0975, 0.7328, 0.7191], ["C", "2i", 0.1578, 0.863, 0.6543], ["C", "2i", 0.1625, 0.5049, 0.2919], ["C", "2i", 0.2095, 0.5146, 0.4361], ["C", "2i", 0.297, 0.8497, 0.5332], ["C", "2i", 0.3102, 0.4875, 0.1762], ["C", "2i", 0.4307, 0.2341, 0.8066], ["C", "2i", 0.4432, 0.0812, 0.7721], ["C", "2i", 0.4761, 0.3173, 0.2574], ["H", "2i", 0.0719, 0.3609, 0.1144], ["H", "2i", 0.0841, 0.8801, 0.1366], ["H", "2i", 0.0413, 0.6235, 0.2297], ["H", "2i", 0.1039, 0.5279, 0.5198], ["H", "2i", 0.1372, 0.1048, 0.6556], ["H", "2i", 0.148, 0.6248, 0.6775], ["H", "2i", 0.1424, 0.3841, 0.3332], ["H", "2i", 0.1851, 0.1154, 0.0183], ["H", "2i", 0.2243, 0.6386, 0.3941], ["H", "2i", 0.261, 0.8436, 0.4307], ["H", "2i", 0.2812, 0.4806, 0.0704], ["H", "2i", 0.3216, 0.9672, 0.4904], ["H", "2i", 0.3306, 0.6087, 0.1309], ["H", "2i", 0.3044, 0.2997, 0.8553], ["H", "2i", 0.3704, 0.0114, 0.8547], ["H", "2i", 0.4208, 0.0218, 0.2199], ["H", "2i", 0.4197, 0.699, 0.8273], ["H", "2i", 0.4469, 0.5688, 0.6388], ["H", "2i", 0.4574, 0.1954, 0.3052], ["H", "2i", 0.4673, 0.8125, 0.1094], ["B", "2i", 0.3838, 0.3403, 0.5314], ["O", "2i", 0.3717, 0.1697, 0.6142], ["O", "2i", 0.4481, 0.3599, 0.6542], ["N", "2i", 0.465, 0.6828, 0.6024]], "relaxed_in": "r²SCAN+rVV10", "starting_structure": "a measured one from the Crystallography Open Database"}, "values": {"r²SCAN_gap_without_the_coupling_eV": 4.04, "r²SCAN_gap_with_the_coupling_eV": 4.04, "valence_top_at": "near k = (0.21, 0.58, 0.5)", "conduction_bottom_at": "near k = (−0.17, 0.2, 0.52)", "valence_spin_splitting_meV": 0, "valence_spin_splitting_coefficient_α_eV_Å": 0, "conduction_spin_splitting_meV": 0, "conduction_spin_splitting_coefficient_α_eV_Å": 0}, "ground_state": {"method": "r²SCAN+rVV10", "program": "dft", "energy_above_hull_meV_per_atom": 149, "magnetic_order": "none"}, "notes_on_the_results": {"notes": ["Without the coupling, neither edge is a threefold level that lies clear of the other bands, so no split-off energy is given.", "The remaining notes are on the crystal's structure and ground state.", "Its volume ends 6% smaller than in the measured structure from which it began. The calculation leaves out thermal and zero-point expansion."]}, "run_times": {"this_property": ["r²SCAN single point, 2 runs (74 atoms): 11 s (3×3×3 k-mesh) and 16 s (64 k-points) on 16 vCPUs.", "r²SCAN single point with band energies, 3 runs (74 atoms, 3×3×3 k-mesh): from 14 s (bands at 30 k-points) to 43 s (bands at 106 k-points) on 16 vCPUs, summing to 76 s.", "r²SCAN+SOC single point with band energies (74 atoms, 3×3×3 k-mesh, with a search for the band edges over many further k-points): 30 s on 16 vCPUs (AMD EPYC).", "Together these used 35 vCPU-minutes."]}}